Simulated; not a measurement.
{"formula": "BeSO4", "space_group": "I-4", "property": "a structure, formation energy and energy above competing phases from up to four learned potentials", "method": {"name": "a look by learned potentials, starting from the crystal as relaxed in r²SCAN", "program": "UPET 0.3.1; MACE 0.3.16; ASE 3.30", "run_in": "the learned potential PET-MAD", "as_run": ["Learned potentials relaxed the crystal again, with its symmetry kept, so the structure and all values here come from their relaxations and not from DFT's. They give no moments and no gap. This is PET-MAD's structure."], "in_general": "Up to four learned potentials, and not DFT, relax the crystal, its elements and its likeliest competing phases: PET-MAD 1.6 and PET-OMATPES, which learned r²SCAN, and PET-OMat and MACE-MPA-0, which learned PBE. The first that suits it gives the values. None has dispersion or tells magnetic orders apart. For nine in ten dense, nonmagnetic crystals, volume was within 1% of r²SCAN's, and energy above competing phases within 25 meV per atom. ASE relaxes each structure, and our own scripts compare their energies. A gas is taken as a solid, with a fixed correction to r²SCAN's gas in the potentials that learned that functional."}, "notes": ["potential | learned from | space group | volume (Å³ per atom) | formation energy (eV per atom) | height above the lowest mixture (meV per atom)", "Fixed settings of the potentials' relaxations of a crystal and its competing phases, unless a run says otherwise: BFGS moves the atoms and the cell together, in steps of up to 0.15 Å, until the forces are under 0.003 eV/Å or ten energies in a row lie within 0.04 meV per atom. It stops after 300 steps, or fewer in a cell of over 20 atoms, and has then settled only if its energy moved by under 2 meV per atom in the last fifth of those steps."], "values": {"volume_in_a_learned_potential_at_its_own_relaxed_structure_in_Å³_per_atom": 11.64, "formation_energy_in_a_learned_potential_at_its_own_relaxed_structures_in_eV_per_atom": -1.985, "energy_above_competing_phases_in_a_learned_potential_at_its_own_relaxed_structures_in_meV_per_atom": -184}, "structure": {"cell": {"a": 4.494, "c": 6.913}, "sites": [["Be", "2a", 0, 0, 0], ["S", "2c", 0, 0.5, 0.25], ["O", "8g", 0.1371, 0.2665, 0.13]], "relaxed_in": "r²SCAN", "starting_structure": "a measured one from the Crystallography Open Database"}, "notes_on_the_results": {"notes": ["Learned potentials relaxed the crystal again, with its symmetry kept, so the structure and all values here come from their relaxations and not from DFT's. They give no moments and no gap. This is PET-MAD's structure.", "Relaxed BeSO₄: space group I-4, 6 atoms in the primitive cell, 11.64 Å³ per atom, 2.50 g/cm³", "{\"group\": \"I-4\", \"cell\": {\"a\": 4.494, \"c\": 6.914}, \"sites\": [[\"Be\", \"2a\", 0, 0, 0], [\"S\", \"2c\", 0, 0.5, 0.25], [\"O\", \"8g\", 0.1374, 0.2666, 0.1299]]}", "Neighbours: Be has 4 O at 1.62 Å [BeO₄ tetrahedron]. S has 4 O at 1.47 Å. O has 1 S at 1.47 Å and 1 Be at 1.62 Å.", "PET-MAD | r²SCAN | I-4 | 11.64 | −1.985 | −184", "PET-OMATPES | r²SCAN | I-4 | 11.53 | −1.978 | −179", "PET-OMat | PBE | I-4 | 12.31 | −1.837 | −190", "MACE-MPA-0 | PBE | I-4 | 12.37 | −1.775 | −183", "Each potential's energies are on its own scale. It relaxed the elements too, and the listed phases that were likeliest to compete: 5 compounds of other formulas. In PET-MAD the energy above these competing phases is −184 meV per atom, which is the height above the mixture.", "In PET-MAD, PET-OMATPES and PET-OMat, the lowest mixture is 83% BeS₂O₇ (structure by analogy, space group P-1) and 17% BeO (from the Materials Project, space group P6_3mc), by atoms. In MACE-MPA-0, it is 83% BeS₂O₇ (structure by analogy, space group P-1) and 17% BeO (from the Materials Project, space group F-43m), by atoms.", "Relaxing the crystal took 3 steps in PET-MAD, 11 steps in PET-OMATPES (from PET-MAD's result), 15 steps in PET-OMat and 15 steps in MACE-MPA-0."]}, "run_times": {"this_calculation": ["The learned potentials MACE-MPA-0, PET-MAD, PET-OMat and PET-OMATPES, relaxation in each, 11 runs: from 16 s (6 atoms) to 1.9 min (32 atoms) on 4 vCPUs (AMD EPYC), summing to 7.7 min."]}}